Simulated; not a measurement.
{"formula": "ScCo2Si4", "space_group": "Pnma", "property": "electric field gradients and quadrupole couplings", "method": {"name": "r²SCAN", "program": "dft", "known_error": "In our tests on 74 crystals, 83 quadrupole couplings of various elements lay typically 10% from the measured ones, and within 25% four times in five, though small ones can be far off."}, "notes": ["The gradients are for atoms at rest. Vzz is the tensor's principal value of largest size. A coupling is the size of eQVzz/h, for the isotope's tabulated quadrupole moment Q (Stone, IAEA, INDC(NDS)-0833, 2021). A site's number counts its element's sites in the structure's order.", "The remaining notes are on the crystal's structure and ground state.", "r²SCAN puts the magnetic metals Cr, Fe and Co too low in energy beside many of their compounds, so one that has been made can seem unstable, most of all where that element is among its competing phases."], "caution": "Some of these results are doubtful; see the notes after them.", "structure": {"cell": {"a": 15.551, "b": 3.8, "c": 6.135}, "sites": [["Sc", "4c", 0.1416, 0.25, 0.0026], ["Co", "4c", 0.2131, 0.25, 0.4734], ["Co", "4c", 0.4657, 0.25, 0.2492], ["Si", "4c", 0.065, 0.25, 0.5316], ["Si", "4c", 0.3001, 0.25, 0.7734], ["Si", "4c", 0.3184, 0.25, 0.1807], ["Si", "4c", 0.4705, 0.25, 0.6276]], "relaxed_in": "r²SCAN", "starting_structure": "a calculated one from the Alexandria database"}, "values": {"sites": {"Sc": {"Vzz_1e21_V_per_m2": 2.26, "asymmetry": 0.2, "Vzz_axis": "at 58° to its shortest bond (to Si)", "isotope": "45Sc", "quadrupole_coupling_size_MHz": 12.0, "highest_NQR_line_MHz": 2.56}, "Co1": {"Vzz_1e21_V_per_m2": 2.04, "asymmetry": 0.81, "isotope": "59Co", "quadrupole_coupling_size_MHz": 20.7, "highest_NQR_line_MHz": 4.13}, "Co2": {"Vzz_1e21_V_per_m2": -1.55, "asymmetry": 0.52, "isotope": "59Co", "quadrupole_coupling_size_MHz": 15.8, "highest_NQR_line_MHz": 3.28}, "Si1": {"Vzz_1e21_V_per_m2": -1.23, "asymmetry": 0.59}, "Si2": {"Vzz_1e21_V_per_m2": 3.96, "asymmetry": 0.2}, "Si3": {"Vzz_1e21_V_per_m2": 1.89, "asymmetry": 0.63}, "Si4": {"Vzz_1e21_V_per_m2": 3.79, "asymmetry": 0.19}}}, "ground_state": {"method": "r²SCAN", "program": "dft", "energy_above_hull_meV_per_atom": 27, "magnetic_order": "none"}, "notes_on_the_results": {"notes": ["At Co1, Co2, Si1, Si2, Si3 and Si4, a coarser mesh of k-points may change the gradient by up to a quarter, or by 0.04 × 10²¹ V/m² where it is small.", "Where the asymmetry is near 1, Vzz's sign and axis say little."]}, "run_times": {"this_property": ["r²SCAN single point with electric field gradients, 2 runs (28 atoms): 15 s (140 k-points) and 18 s (294 k-points) on 16 vCPUs (AMD EPYC)."]}}